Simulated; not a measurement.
{"formula": "LaScMnGe2", "space_group": "I-4m2", "property": "electric field gradients and quadrupole couplings", "method": {"name": "r²SCAN", "program": "dft", "known_error": "In our tests on 74 crystals, none a known magnet or with a U, 83 quadrupole couplings lay typically 10% from the measured ones, but small ones can be far off, and in four salts with nearly degenerate d orbitals Fe's Mössbauer splittings were mostly 1.6 to 3 times too large."}, "notes": ["The gradients are for atoms at rest. Vzz is the tensor's principal value of largest size. A coupling is the size of eQVzz/h, for the isotope's tabulated quadrupole moment Q (Stone, IAEA, INDC(NDS)-0833, 2021).", "The gradients are those of the magnetic state, whose order, uneven filling of the orbitals or slight distortion can give a site a gradient or an asymmetry that the structure's symmetry forbids. Where it makes a site's atoms differ, the largest is given. An NQR line leaves out the hyperfine field of that order, which would split it.", "The remaining notes are on the crystal's structure and ground state.", "r²SCAN can give a metal moments that are too large, or that the real one lacks, and can choose the wrong order."], "caution": "Some of these results are doubtful; see the notes after them.", "structure": {"cell": {"a": 4.31, "c": 11.728}, "sites": [["La", "2a", 0, 0, 0], ["Sc", "2c", 0, 0.5, 0.25], ["Mn", "2d", 0, 0.5, 0.75], ["Ge", "4e", 0, 0, 0.3886]], "relaxed_in": "r²SCAN", "starting_structure": "a calculated one from the Alexandria database"}, "values": {"sites": {"La": {"Vzz_1e21_V_per_m2": -2.1, "asymmetry": 0.0, "isotope": "139La", "quadrupole_coupling_size_MHz": 10.5, "highest_NQR_line_MHz": 2.24}, "Sc": {"Vzz_1e21_V_per_m2": -1.12, "asymmetry": 0.0, "Vzz_axis": "along c", "isotope": "45Sc", "quadrupole_coupling_size_MHz": 5.94, "highest_NQR_line_MHz": 1.27}, "Mn": {"Vzz_1e21_V_per_m2": -0.15, "asymmetry": 0.0, "isotope": "55Mn", "quadrupole_coupling_size_MHz": 1.18, "highest_NQR_line_MHz": 0.355}, "Ge": {"Vzz_1e21_V_per_m2": 10.7, "asymmetry": 0.92, "isotope": "73Ge", "quadrupole_coupling_size_MHz": 50.8, "highest_NQR_line_MHz": 7.85}}}, "ground_state": {"method": "r²SCAN", "program": "dft", "energy_above_hull_meV_per_atom": 33, "magnetic_order": "antiferromagnetic"}, "notes_on_the_results": {"notes": ["At La, Mn and Ge, a coarser mesh of k-points may change the gradient by up to a quarter, or by 0.04 × 10²¹ V/m² where it is small.", "Where the asymmetry is near 1, Vzz's sign and axis say little."]}, "run_times": {"this_property": ["r²SCAN single point with electric field gradients, 2 runs (10 atoms, spin-polarised): 25 s (864 k-points) and 65 s (1,960 k-points) on 16 vCPUs (Intel Xeon)."]}}